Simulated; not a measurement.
{"formula": "MnRhS4", "space_group": "P2_1/c", "property": "plasma frequency and Fermi velocity", "method": {"name": "r²SCAN", "program": "The DFT code and BoltzTraP2 26.3.1", "known_error": "In our tests on 28 metals, its plasma frequencies missed the measured ones by 13% in the median and were mostly too high, most of all in the magnets Fe and FeSn, at 1.7 and 2.6 times the measured."}, "caution": "Some of these results are doubtful; see the notes after them.", "values": {"plasma_frequency_eV": null, "rms_fermi_velocity_1e5_m_per_s": null, "resistivity_times_mean_free_path_1e-16_ohm_m2": null}, "structure": {"cell": {"a": 5.543, "b": 5.543, "c": 5.549, "beta": 90.56}, "sites": [["Mn", "2a", 0, 0, 0], ["Rh", "2d", 0.5, 0, 0.5], ["S", "4e", 0.102, 0.1214, 0.6233], ["S", "4e", 0.3728, 0.6073, 0.6057]], "relaxed_in": "r²SCAN", "starting_structure": "a calculated one from the Alexandria database"}, "ground_state": {"method": "r²SCAN", "program": "dft", "energy_above_hull_meV_per_atom": 102, "magnetic_order": "none"}, "notes_on_the_results": {"notes": ["BoltzTraP2 interpolated the bands from 876 irreducible k-points. The sums over the Fermi surface are at 300 K, without spin–orbit coupling. The plasma frequency is Drude's, unscreened. All electrons are taken to have one mean free path λ, which isn't calculated. Correlations that make electrons heavier are left out. The figures below failed a check, so they are only a guide, and aren't given as values.", "The plasma frequency is 0.25 eV at 16° from [101] and 0.24 across that direction, with a root mean square of 0.24. The root-mean-square velocity is 1.76 × 10⁵ m/s. On their own k-mesh, these sums have 0.010 states per eV and atom at the Fermi level.", "The resistivity times λ is 1500 × 10⁻¹⁶ Ω m² at 3° from a, 1600 along b and 1700 at 3° from the normal to the ab plane, with a harmonic mean of 1600. A product of over 999 isn't given as a value, since it is only rough, and the k-mesh's noise can make it far too low.", "With under 0.02 states per eV and atom at the Fermi level the sums are unsure, since the k-meshes may miss or misjudge such small pockets of carriers. The valence and conduction bands overlap by next to nothing, if at all, so the number of carriers depends strongly on the temperature.", "The remaining notes are on the crystal's structure and ground state.", "The ground state's bands, in r²SCAN, touch or overlap only slightly, and that functional can close a real gap."]}, "run_times": {"this_property": ["r²SCAN single point with band energies, 5 runs (12 atoms, 250 k-points): from 11 s (bands at 128 k-points) to 23 s (bands at 876 k-points) on 16 vCPUs (AMD EPYC), summing to 76 s.", "BoltzTraP2, band interpolation and Boltzmann transport, 3 runs (12 atoms, 5 bands): from 3 s (334 irreducible k-points) to 5 s (876 irreducible k-points) on 4 vCPUs (AMD EPYC), summing to 12 s.", "Together these used 21 vCPU-minutes."]}}